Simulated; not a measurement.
{"material": "amorphous Mg₀.₅Si₀.₅O₁.₂₉N₀.₁₄ on monolayer WS₂", "family": "amorphous insulators on monolayer channels", "design": {"channel": "WS2", "host": "Si", "guest": "Mg", "share": 0.5, "nitrogen": 0.1}, "what": "one cell of amorphous Mg₀.₅Si₀.₅O₁.₂₉N₀.₁₄", "formula": "Mg26N8O66Si26", "method": "Quenched from the melt with the learned potential PET-MAD, which also gave the vibrations, and relaxed with its cell in r²SCAN (our DFT code). The gap with vibrations is from one snapshot, so its difference from the gap at rest is noisy. A gap is at Γ. It passes over one filled level for every 20 anions, and up to as many empty ones that are spread over fewer than ten atoms. The optical permittivity is from r²SCAN in VASP.", "check_against_measurements": {"summary": "This method failed its check, against 20 barriers for holes by photoemission on MoS₂ and WS₂ of one or more layers. A change of insulator was 1.31 eV off (root mean square), where 0.5 was allowed and predicting no change gives 1.28. The values were 1.0 eV off, and the worst, one each of TiO₂ and ZnO, 2.5 eV. Three changes of channel on silica were 0.95 eV off, against 0.57. Six conduction edges by internal photoemission were from 0.4 eV too low to 1.4 eV too high. These figures are from before hydrogen was tethered to the anions in the melt. The channel's gap, which the barrier for electrons subtracts, is unchecked, as are the density, the permittivity and the bonds.", "properties": {}}, "caveats": ["By our own rule, a cell is partly crystallised if its cations' strongest Bragg peak is over half a perfect crystal's. Glassy ones have 0.15 to 0.4 of it, and some lie between.", "The hybrid's gaps of these glasses can miss those of real films by about 2 eV either way. Silica's is 9.9 eV against a measured 8.9 (Afanas'ev and Stesmans, 2000)."], "quench_ps": 14.4, "partly_crystallised": false, "density_g_cm3": 2.384, "optical_permittivity_zz": 2.387, "gap_ev": {"r2scan": 3.664, "hse06": 4.657, "dielectric_dependent_pbe0": 6.936, "dielectric_dependent_pbe0_with_vibrations": 6.455}, "cations": {"Mg": {"anions_around": 4.346, "median_bond_angstrom": 2.004}, "Si": {"anions_around": 4.0, "median_bond_angstrom": 1.644}}, "largest_force_left_ev_angstrom": 0.024, "structure_from_learned_potential": {"lattice_angstrom": [[12.067, 0.0, 0.0], [0.0, 12.067, 0.0], [0.0, 0.0, 12.067]], "sites_fractional": [["Mg", 0.2685, 0.4067, 0.7226], ["Si", 0.368, 0.9392, 0.9868], ["O", 0.0146, 0.0804, 0.4102], ["O", 0.4171, 0.5429, 0.0006], ["Si", 0.0634, 0.8714, 0.2762], ["Mg", 0.941, 0.5088, 0.3569], ["O", 0.7529, 0.6462, 0.6226], ["Mg", 0.1273, 0.2686, 0.1129], ["Si", 0.1398, 0.0373, 0.4383], ["O", 0.9823, 0.2008, 0.5869], ["O", 0.6818, 0.3435, 0.4707], ["N", 0.9867, 0.6084, 0.63], ["Si", 0.1038, 0.5835, 0.5602], ["O", 0.2439, 0.3936, 0.3376], ["Mg", 0.4956, 0.5197, 0.142], ["O", 0.4278, 0.3849, 0.209], ["Mg", 0.1301, 0.1998, 0.6543], ["O", 0.158, 0.0333, 0.5736], ["Mg", 0.2612, 0.5036, 0.9859], ["O", 0.2596, 0.2845, 0.6011], ["O", 0.8433, 0.0685, 0.7644], ["O", 0.4155, 0.0576, 0.9457], ["Si", 0.9189, 0.1476, 0.4833], ["O", 0.4245, 0.054, 0.2638], ["N", 0.7243, 0.6964, 0.2573], ["O", 0.5804, 0.0312, 0.1205], ["O", 0.2032, 0.4072, 0.87], ["Si", 0.4548, 0.7657, 0.5656], ["Mg", 0.3474, 0.1758, 0.5239], ["Si", 0.9099, 0.2802, 0.0199], ["O", 0.1464, 0.7576, 0.2486], ["Si", 0.7614, 0.3141, 0.3613], ["O", 0.1715, 0.7078, 0.5383], ["O", 0.7645, 0.2675, 0.6616], ["O", 0.0467, 0.5772, 0.9112], ["Mg", 0.2716, 0.4092, 0.4967], ["Mg", 0.414, 0.7029, 0.0167], ["O", 0.0554, 0.278, 0.7766], ["O", 0.3708, 0.6937, 0.6509], ["Mg", 0.1829, 0.5362, 0.3016], ["O", 0.5188, 0.8641, 0.6301], ["N", 0.7184, 0.0279, 0.9493], ["Mg", 0.524, 0.3512, 0.344], ["Si", 0.6655, 0.3669, 0.0176], ["Mg", 0.6693, 0.1757, 0.1556], ["O", 0.5451, 0.5267, 0.3179], ["O", 0.2221, 0.0949, 0.7574], ["Mg", 0.7196, 0.105, 0.6565], ["O", 0.7984, 0.3406, 0.0559], ["Mg", 0.7102, 0.9791, 0.4463], ["O", 0.2298, 0.6714, 0.9853], ["Si", 0.8433, 0.0631, 0.8985], ["O", 0.381, 0.0385, 0.6192], ["O", 0.8109, 0.4262, 0.3078], ["N", 0.5215, 0.6752, 0.4874], ["O", 0.802, 0.5451, 0.8021], ["Si", 0.6969, 0.5691, 0.7296], ["O", 0.197, 0.5045, 0.6132], ["Si", 0.8272, 0.7441, 0.3422], ["O", 0.559, 0.8684, 0.262], ["Mg", 0.9522, 0.5766, 0.7898], ["O", 0.7647, 0.8352, 0.4222], ["O", 0.0581, 0.959, 0.1769], ["O", 0.8673, 0.2384, 0.3952], ["Mg", 0.2611, 0.1083, 0.9091], ["Mg", 0.7008, 0.5296, 0.2451], ["O", 0.0857, 0.5386, 0.4338], ["Si", 0.6278, 0.7675, 0.1866], ["Mg", 0.5726, 0.1108, 0.9119], ["O", 0.8772, 0.2001, 0.9153], ["O", 0.4245, 0.4736, 0.4876], ["Si", 0.1091, 0.3163, 0.8917], ["O", 0.2796, 0.2208, 0.2061], ["O", 0.5948, 0.0418, 0.5377], ["O", 0.3422, 0.8238, 0.5035], ["O", 0.0863, 0.7985, 0.8892], ["N", 0.2493, 0.1026, 0.3965], ["O", 0.9413, 0.0058, 0.9751], ["O", 0.3959, 0.8291, 0.9166], ["O", 0.5326, 0.6904, 0.1319], ["O", 0.6369, 0.4509, 0.1198], ["O", 0.5702, 0.0623, 0.7445], ["Si", 0.4899, 0.9628, 0.1949], ["Si", 0.4533, 0.5781, 0.4044], ["O", 0.0112, 0.3602, 0.9775], ["Si", 0.2647, 0.7716, 0.6117], ["Si", 0.0284, 0.6927, 0.2012], ["Si", 0.0961, 0.686, 0.9609], ["O", 0.2183, 0.4126, 0.1281], ["O", 0.8167, 0.0698, 0.5188], ["O", 0.6099, 0.2416, 0.0241], ["Si", 0.7043, 0.9771, 0.0758], ["Si", 0.8667, 0.5913, 0.5615], ["O", 0.1313, 0.9072, 0.388], ["O", 0.9713, 0.2152, 0.1227], ["O", 0.1653, 0.2169, 0.9662], ["O", 0.4187, 0.2317, 0.3861], ["O", 0.3335, 0.623, 0.3489], ["O", 0.7799, 0.0435, 0.1685], ["O", 0.4015, 0.9026, 0.1134], ["O", 0.6635, 0.2605, 0.2873], ["O", 0.2323, 0.9558, 0.9731], ["Mg", 0.684, 0.6993, 0.4812], ["Mg", 0.2472, 0.7595, 0.3852], ["O", 0.6364, 0.4173, 0.9013], ["N", 0.9486, 0.7861, 0.2775], ["Si", 0.3415, 0.15, 0.3095], ["N", 0.24, 0.8687, 0.7031], ["Mg", 0.5053, 0.4984, 0.868], ["O", 0.0333, 0.5646, 0.2275], ["Mg", 0.0698, 0.9142, 0.0034], ["Mg", 0.9358, 0.059, 0.1357], ["Si", 0.7367, 0.3766, 0.5914], ["Mg", 0.2431, 0.8151, 0.8596], ["N", 0.8506, 0.6343, 0.4292], ["O", 0.5788, 0.616, 0.7653], ["O", 0.0263, 0.7287, 0.0731], ["O", 0.8452, 0.4533, 0.5601], ["O", 0.6499, 0.4613, 0.6504], ["Mg", 0.4838, 0.5323, 0.6398], ["O", 0.4115, 0.4513, 0.7509], ["Si", 0.2525, 0.0011, 0.6691], ["O", 0.69, 0.845, 0.0916], ["Si", 0.3006, 0.3581, 0.221], ["Mg", 0.9057, 0.223, 0.7362], ["Si", 0.5161, 0.0017, 0.6385]]}, "structure_after_r2scan": {"lattice_angstrom": [[11.788, 0.034, -0.311], [0.034, 12.242, -0.03], [-0.311, -0.03, 12.223]], "sites_fractional": [["Mg", 0.2776, 0.4009, 0.721], ["Si", 0.364, 0.941, 0.986], ["O", 0.0081, 0.0795, 0.3995], ["O", 0.4083, 0.5448, 0.9923], ["Si", 0.058, 0.8683, 0.2761], ["Mg", 0.9398, 0.5064, 0.3675], ["O", 0.7642, 0.6389, 0.633], ["Mg", 0.1358, 0.2611, 0.1058], ["Si", 0.1388, 0.0397, 0.4281], ["O", 0.9769, 0.1888, 0.5834], ["O", 0.6796, 0.3482, 0.4653], ["N", 0.0007, 0.5985, 0.639], ["Si", 0.1144, 0.5794, 0.5649], ["O", 0.2422, 0.3962, 0.3318], ["Mg", 0.4897, 0.5195, 0.1363], ["O", 0.4277, 0.3912, 0.2125], ["Mg", 0.1298, 0.201, 0.6464], ["O", 0.1572, 0.0405, 0.5621], ["Mg", 0.2443, 0.5041, 0.9864], ["O", 0.2579, 0.285, 0.5949], ["O", 0.8372, 0.0658, 0.7634], ["O", 0.4207, 0.0493, 0.9366], ["Si", 0.9133, 0.1433, 0.4743], ["O", 0.4347, 0.0621, 0.27], ["N", 0.7231, 0.6985, 0.2564], ["O", 0.5771, 0.0364, 0.119], ["O", 0.2083, 0.3995, 0.8631], ["Si", 0.4574, 0.762, 0.5765], ["Mg", 0.3459, 0.1759, 0.5219], ["Si", 0.9105, 0.2831, 0.0097], ["O", 0.1399, 0.7558, 0.2501], ["Si", 0.7577, 0.3173, 0.3578], ["O", 0.1699, 0.7054, 0.5345], ["O", 0.7652, 0.2631, 0.6509], ["O", 0.0852, 0.5779, 0.916], ["Mg", 0.2708, 0.4103, 0.4934], ["Mg", 0.3912, 0.7004, 0.0278], ["O", 0.0559, 0.2715, 0.7693], ["O", 0.3698, 0.7012, 0.6601], ["Mg", 0.1811, 0.5402, 0.3083], ["O", 0.524, 0.8621, 0.6383], ["N", 0.715, 0.0274, 0.9495], ["Mg", 0.5208, 0.3598, 0.355], ["Si", 0.6674, 0.3727, 0.0169], ["Mg", 0.6622, 0.179, 0.1537], ["O", 0.5465, 0.5344, 0.3217], ["O", 0.2248, 0.0956, 0.7486], ["Mg", 0.7184, 0.1023, 0.643], ["O", 0.8057, 0.3504, 0.0515], ["Mg", 0.6961, 0.9733, 0.4332], ["O", 0.2271, 0.6664, 0.0512], ["Si", 0.8379, 0.0648, 0.8965], ["O", 0.3787, 0.0338, 0.6136], ["O", 0.8072, 0.4283, 0.3102], ["N", 0.5228, 0.6714, 0.5005], ["O", 0.8208, 0.5314, 0.8057], ["Si", 0.7095, 0.5603, 0.7351], ["O", 0.218, 0.509, 0.617], ["Si", 0.8231, 0.7422, 0.3505], ["O", 0.5627, 0.8768, 0.2624], ["Mg", 0.9764, 0.5579, 0.7975], ["O", 0.7605, 0.8313, 0.4296], ["O", 0.0536, 0.9528, 0.1758], ["O", 0.866, 0.2414, 0.3929], ["Mg", 0.2672, 0.1125, 0.8988], ["Mg", 0.6975, 0.5348, 0.2463], ["O", 0.0927, 0.5251, 0.4433], ["Si", 0.6242, 0.7717, 0.1863], ["Mg", 0.5731, 0.1139, 0.9019], ["O", 0.8671, 0.2019, 0.9095], ["O", 0.4312, 0.4699, 0.4824], ["Si", 0.1122, 0.3116, 0.8844], ["O", 0.2833, 0.2237, 0.2054], ["O", 0.5888, 0.032, 0.5337], ["O", 0.3431, 0.8225, 0.5078], ["O", 0.0937, 0.7954, 0.9191], ["N", 0.2484, 0.1044, 0.3881], ["O", 0.943, 0.0132, 0.9737], ["O", 0.3762, 0.8245, 0.9254], ["O", 0.5218, 0.6963, 0.1357], ["O", 0.6356, 0.4534, 0.1186], ["O", 0.5723, 0.0663, 0.737], ["Si", 0.4905, 0.9716, 0.1956], ["Si", 0.4562, 0.5794, 0.4084], ["O", 0.0108, 0.359, 0.961], ["Si", 0.2619, 0.7749, 0.6095], ["Si", 0.0152, 0.6892, 0.2079], ["Si", 0.1033, 0.6844, 0.9901], ["O", 0.2145, 0.4061, 0.1196], ["O", 0.8071, 0.0685, 0.5016], ["O", 0.6126, 0.2476, 0.0183], ["Si", 0.7007, 0.9795, 0.0748], ["Si", 0.8751, 0.5866, 0.5687], ["O", 0.1336, 0.9088, 0.385], ["O", 0.977, 0.2165, 0.1107], ["O", 0.1699, 0.2148, 0.9603], ["O", 0.4196, 0.2359, 0.3918], ["O", 0.3314, 0.6247, 0.3548], ["O", 0.7812, 0.046, 0.1671], ["O", 0.3924, 0.9173, 0.1158], ["O", 0.6566, 0.2635, 0.2835], ["O", 0.227, 0.9701, 0.9649], ["Mg", 0.6894, 0.7019, 0.4992], ["Mg", 0.2501, 0.7625, 0.3833], ["O", 0.6391, 0.4263, 0.9025], ["N", 0.9421, 0.7856, 0.2837], ["Si", 0.3448, 0.1539, 0.311], ["N", 0.2275, 0.8737, 0.6932], ["Mg", 0.5043, 0.5065, 0.867], ["O", 0.024, 0.5652, 0.2426], ["Mg", 0.0728, 0.9247, 0.0095], ["Mg", 0.9368, 0.0648, 0.1337], ["Si", 0.7419, 0.3751, 0.5865], ["Mg", 0.2256, 0.8385, 0.8493], ["N", 0.8521, 0.6346, 0.4389], ["O", 0.5896, 0.6106, 0.7634], ["O", 0.0032, 0.7068, 0.0782], ["O", 0.8524, 0.45, 0.5597], ["O", 0.6592, 0.4574, 0.65], ["Mg", 0.4949, 0.5209, 0.6376], ["O", 0.4263, 0.4401, 0.7448], ["Si", 0.2496, 0.0029, 0.6603], ["O", 0.6815, 0.85, 0.0928], ["Si", 0.2987, 0.3611, 0.2189], ["Mg", 0.9052, 0.2134, 0.732], ["Si", 0.5163, 0.9974, 0.636]]}, "run_times": ["r²SCAN and HSE06 on the channel in our DFT code, 2 runs (3 to 12 atoms): 22 to 28 s each on 16 vCPUs (AMD EPYC, Intel Xeon).", "melt, quench and vibrations of the glass with PET-MAD, 6 runs (126 atoms): 2,773 to 2,915 s each on 4 vCPUs (AMD EPYC).", "r²SCAN relaxation of the glass in our DFT code, 6 runs (126 atoms): 111 to 414 s each on 16 vCPUs (AMD EPYC).", "levels of the glass in our DFT code, once with HSE06 and twice with dielectric-dependent PBE0, 6 runs (126 atoms): 285 to 457 s each on 16 vCPUs (AMD EPYC).", "melt and quench of the film with PET-MAD, 16 runs (148 atoms): 2,473 to 2,885 s each on 4 vCPUs (AMD EPYC).", "relaxation of the sheet on the film with PET-MAD and D3, 16 runs (184 atoms): 605 to 832 s each on 4 vCPUs (AMD EPYC).", "r²SCAN+rVV10 relaxation of the stack in our DFT code, 16 runs (184 atoms): 73 to 186 s each on 16 vCPUs (AMD EPYC, Intel Xeon)."]}